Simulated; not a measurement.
{"formula": "CsGeBr3", "space_group": "R3m", "property": "lattice thermal conductivity", "of": {"temperature_K": 300}, "method": {"name": "the phonons' Boltzmann equation with three-phonon, four-phonon and isotope scattering, and wave-like tunnelling between branches, on forces from r²SCAN+rVV10", "program": "The DFT code, phono3py 4.13 and FourPhonon 1.3, with our own scripts for the force constants", "known_error": "In our tests near 300 K, some in PBEsol, crystals that were too anharmonic for this method or had imaginary modes came out at 0.3 to 4 times the measured value."}, "notes": ["The crystal is taken as perfectly ordered, and any mixing of its elements on one kind of site, as in a solid solution, would usually lower the conductivity, and greatly if their masses differ widely.", "Wavevectors q are in the reciprocal axes of the conventional cell.", "The remaining notes are on the crystal's structure and ground state.", "The gap of a halide in r²SCAN+rVV10 is typically 25 to 35% too narrow, by our tests."], "caution": "Some of these results are doubtful; see the notes after them.", "values": {"conductivity_W_per_m_K": null}, "structure": {"cell": {"a": 7.827, "c": 9.849}, "sites": [["Cs", "3a", 0, 0, 0], ["Ge", "3a", 0, 0, 0.4767], ["Br", "9b", 0.1606, 0.8394, 0.3423]], "relaxed_in": "r²SCAN+rVV10", "starting_structure": "a calculated one from the Materials Project"}, "ground_state": {"method": "r²SCAN+rVV10", "program": "dft", "energy_above_hull_meV_per_atom": 0, "magnetic_order": "none"}, "notes_on_the_results": {"notes": ["The conductivity isn't settled, since at 300 K the calculated widths of its phonons are on average 15.7% of their frequencies, counting none as over 100%, and we trust this perturbation theory only up to 8%. Without four-phonon scattering, whose calculated rates are unsure once they are so high, the mean width would be 9.0%. The fitted force constants give no imaginary phonon.", "The solution itself came to 0.43 W/(m K), as a mean over directions. That and the figures below may be far off, and count as no values. In our tests, crystals that were too anharmonic mostly came out at 0.4 to 0.9 times their measured conductivities, but CuI at 4 times. The force constants were fitted to the forces in 166 randomly displaced supercells, with Born charges found by perturbation theory with r²SCAN.", "By direction, the solution came to 0.41 W/(m K) in the plane of a and b, and 0.47 along c.", "The heat capacity is 1.17 MJ/(m³ K). In displacements as large as classical thermal motion's, the cubic forces are 28% of the harmonic ones. The strongest bonds set that figure, which says little of a loosely held atom. Over all the modes, most of which carry little heat, the phonons' widths are on average 15.7% of their frequencies, and would be 9.0% without four-phonon scattering. Four-phonon collisions make 26% of the scattering of those that carry the heat.", "Half of the heat is carried by phonons below 98 cm⁻¹, and nine tenths below 174, in a spectrum that reaches 211. Half is carried by free paths of over 1.7 nm, in modes that hold 6.7% of the heat capacity. Half is carried by phonons that are faster than 1.6 km/s, and half by those that live longer than 0.76 ps. These medians follow whichever modes still carry the heat, so more scattering can raise them.", "By frequency, in steps of 20 cm⁻¹ from zero, the shares of the heat are 17, 15, 4, 5, 10, 7, 1, 17, 18 and 5%, with 1% above 200. By branch, counted from the lowest at each wavevector, the first 6 carry 9, 10, 12, 0, 0 and 1%, and the other 9 together 67%.", "These are the 8 modes with the largest shares of the heat on this mesh of 3,267 wavevectors, each with its number of equivalent wavevectors, its frequency, speed and lifetime, and their joint share: branch 3 at q = (1/11, 0, 0), ×6, 12 cm⁻¹, 2.6 km/s, 14 ps, 2.3%; branch 2 at q = (1/11, 0, 0), ×6, 7 cm⁻¹, 1.7 km/s, 16 ps, 1.1%; branch 3 at q = (1/11, 0, 1/9), ×6, 17 cm⁻¹, 2.6 km/s, 7.7 ps, 1.1%; branch 1 at q = (1/11, 0, 0), ×6, 6 cm⁻¹, 1.5 km/s, 18 ps, 1.0%; branch 3 at q = (1/11, 1/11, 1/9), ×12, 22 cm⁻¹, 2.4 km/s, 5.0 ps, 0.9%; branch 2 at q = (0, 1/11, 1/9), ×6, 10 cm⁻¹, 1.6 km/s, 14 ps, 0.8%; branch 3 at q = (0, 1/11, 1/9), ×6, 15 cm⁻¹, 2.4 km/s, 6.4 ps, 0.8%; branch 3 at q = (0, 0, 1/9), ×2, 9 cm⁻¹, 2.4 km/s, 17 ps, 0.7%. The modes nearest Γ also stand for the longer waves that the mesh misses, so their shares, and those of the lowest frequencies, depend on the mesh. The four-phonon rates are sampled at random, so the lifetime and share of a mode that is scattered mostly that way can be far off.", "It would be 32% higher without four-phonon scattering, 1% higher with one isotope of each element, and 1% lower by relaxation times, which treat every collision as resisting the flow. Tunnelling between modes gives 23% of it, or 0.10 W/(m K), which is left out of the shares of the heat above. Our own correction for the longest sound waves, which phono3py's mesh samples poorly, gives 3% of the conductivity. In grains of 100 nm, whose walls scatter every phonon, it is 0.42 W/(m K), or 98% as much. That includes 0.10 W/(m K) of tunnelling, which was calculated again with the walls' scattering added to the modes' widths. Of the heat in those grains, tunnelling aside, half is carried below 100 cm⁻¹ and nine tenths below 174, and the lowest three branches carry 29%. With tunnelling, the conductivity within such a grain is 0.40 W/(m K) along a, 0.40 along b and 0.45 along c. Tunnelling isn't calculated again for the mean values without four-phonon scattering and with one isotope of each element, but is held at 0.10 W/(m K).", "By the fitted force constants, the lowest optical mode at Γ is 39 cm⁻¹, moving the atoms mostly along c, with 70% of its kinetic energy on Cs and 22% on Br; and the lowest mode of the waves that double the cell, at q = (0, 0, 3/2), is 13 cm⁻¹, with 98% of its kinetic energy on Br. Under 40 cm⁻¹ the fit can be off by tens of cm⁻¹, and can hide a weak instability. A mode can be low because its atoms are heavy, so these shares needn't show which atom is held most loosely.", "At 300 K its phonons are strongly damped. Heat then also shifts their frequencies, which is left out, and can change the value by a third or more.", "A separate calculation of its harmonic spectrum, by frozen waves, found no imaginary mode at its own wavevectors."]}, "run_times": {"this_property": ["Drawing of randomly displaced supercells: 1 s on 4 vCPUs (Intel Xeon).", "r²SCAN+rVV10 single point, 170 runs: from 5 s (20 atoms, 16 k-points) to 18 s (30 atoms, 18 k-points) on 16 vCPUs (AMD EPYC), summing to 29 min.", "r²SCAN DFPT permittivity and Born charges with their ground state (5 atoms, 128 k-points, 686-point k-mesh for the density and further k-points of its own for the field's response): 62 s on 4 vCPUs (AMD EPYC).", "phono3py and FourPhonon, phonon Boltzmann transport with three-phonon scattering and randomly sampled four-phonon processes, after a fit of force constants to given forces (5 atoms, 3,267 three-phonon q-points): 4.1 min on 16 vCPUs (Intel Xeon).", "Together these used 8.9 vCPU-hours."]}}